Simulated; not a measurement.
{"formula": "Cs3ZnH5", "space_group": "I4/mcm", "property": "self-trapping of a carrier as a small polaron", "of": {"carrier": "hole"}, "method": {"name": "r²SCAN supercell at one k-point, searched from several distortions in PBEsol, with the carrier's self-interaction avoided by taking its energy from an orbital of the distorted, neutral cell and its forces from a run with a twentieth of it, and corrected for the cell's size", "program": "VASP 6.6.1, with our DFT code for the permittivities, and pydefect 0.10.1 for the correction", "known_error": "In 34 cases in oxides and halides, of which only three were free holes, it agreed with measurement on whether a carrier traps itself."}, "notes": ["A starting distortion around a single atom was calculated for H and Cs, and for no other element.", "The remaining notes are on the crystal's structure and ground state.", "The gap in r²SCAN is typically 20 to 30% too narrow, by our tests."], "values": {"trapping_energy_eV": 0.0}, "structure": {"cell": {"a": 8.246, "c": 12.206}, "sites": [["Cs", "4a", 0, 0, 0.25], ["Cs", "8h", 0.1781, 0.6781, 0], ["Zn", "4b", 0, 0.5, 0.25], ["H", "4c", 0, 0, 0], ["H", "16l", 0.1149, 0.6149, 0.3297]], "relaxed_in": "r²SCAN", "starting_structure": "a calculated one from the Materials Project"}, "ground_state": {"method": "r²SCAN", "program": "our DFT code", "energy_above_hull_meV_per_atom": 0, "magnetic_order": "none"}, "notes_on_the_results": {"notes": ["The supercell has 72 atoms, and its images lie 11.7 Å apart. In that cell, at one mean-value k-point, away from Γ, VASP relaxed six starting distortions with PBEsol, and then with r²SCAN the two lowest that stayed localised and the likeliest that didn't. In r²SCAN, at that k-point, the undistorted cell's highest filled orbital is 72% on H and 28% on Cs, counting only what lies within spheres about the atoms. The hole's level is the energy of the highest filled orbital of the distorted, neutral cell.", "A localised hole is only metastable, and costs 0.39 eV more than a free one at the valence-band top. So the trapping energy is given as 0. Its level lies 2.52 eV above that edge, and the distortion costs 2.91 eV.", "42% of its orbital is on one Zn, with 30% in all on two H nearby. The Zn's 4 bonds to H, of 1.66 Å, change by between −0.11 and +0.11 Å. The Zn moves 0.61 Å relative to those neighbours.", "These energies already include pydefect's correction for the cell's small size, mostly for the ions' polarisation beyond it. It lowers the hole's energy by 0.35 eV and deepens its level by 0.69 eV, but those parts depend on the supercell, and only the totals belong to the crystal. The correction uses a high-frequency permittivity of 3.1, and a static permittivity of 8.0 to 8.6 by axis."]}, "run_times": {"this_property": ["Our DFT code, r²SCAN single point (18 atoms, 3×3×3 k-mesh): 7 s on 4 vCPUs (AMD EPYC).", "Our DFT code, r²SCAN DFPT Γ-point phonons, permittivity and Born charges with their ground state (18 atoms, 3×3×3 k-mesh, further k-points of its own for the field's response): 28 s on 16 vCPUs (AMD EPYC).", "pydefect, finite-size charge corrections, 5 runs: 2 to 6 s each on 4 vCPUs (AMD EPYC), summing to 17 s."]}}